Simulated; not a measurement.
{"formula": "SrNiSn", "space_group": "P4/nmm", "property": "electric field gradients and quadrupole couplings", "method": {"name": "r²SCAN", "program": "our DFT code", "known_error": "In our tests on 74 crystals, 83 quadrupole couplings of various elements lay typically 10% from the measured ones, and within 25% four times in five, though small ones can be far off."}, "notes": ["The gradients are for atoms at rest. Vzz is the tensor's principal value of largest size. A coupling is the size of eQVzz/h, for the isotope's tabulated quadrupole moment Q (Stone, IAEA, INDC(NDS)-0833, 2021).", "Spin–orbit coupling is left out, which can move the gradients at and beside Sn. In our tests it moved some heavy elements' by next to nothing, and Bi's in Bi₂Se₃ by over half.", "The gradient at Ni is less sure than the known error says. In our repeats of gradients over 0.3 × 10²¹ V/m² that passed our other checks, our DFT code's and VASP's sizes differed by over a quarter at 17 of 48 sites of Ni and 12 of 44 of Ir, against 4% of all others."], "caution": "Some of these results are doubtful; see the notes after them.", "structure": {"origin_choice": 2, "cell": {"a": 4.569, "c": 7.207}, "sites": [["Sr", "2c", 0.25, 0.25, 0.3141], ["Ni", "2a", 0.75, 0.25, 0], ["Sn", "2c", 0.25, 0.25, 0.8275]], "relaxed_in": "r²SCAN", "starting_structure": "a calculated one from the Alexandria database"}, "values": {"sites": {"Sr": {"Vzz_1e21_V_per_m2": 0.41, "asymmetry": 0.0, "isotope": "87Sr", "quadrupole_coupling_size_MHz": 3.04, "highest_NQR_line_MHz": 0.507}, "Ni": {"Vzz_1e21_V_per_m2": -0.1, "asymmetry": 0.0, "Vzz_axis": "along c", "isotope": "61Ni", "quadrupole_coupling_size_MHz": 0.378, "highest_NQR_line_MHz": 0.189}, "Sn": {"Vzz_1e21_V_per_m2": 3.04, "asymmetry": 0.0}}}, "ground_state": {"method": "r²SCAN", "program": "our DFT code", "energy_above_hull_meV_per_atom": 90, "magnetic_order": "none"}, "notes_on_the_results": {"notes": ["At Ni, a coarser mesh of k-points changes the gradient by 15%.", "By Löwdin's projections, Ni's d orbitals hold 8.94 electrons, and dxy + dx²−y² − (dxz + dyz)/2 − dz² is −0.05, with z along the axis of Vzz. These counts move charge from anions to cations, so they compare only between sites with like neighbours, and to about 0.03 electron. A positive imbalance makes Vzz more positive, but uneven p orbitals, which aren't counted, often outweigh it.", "At Sr and Sn, a coarser mesh of k-points may change the gradient by up to a quarter, or by 0.04 × 10²¹ V/m² where it is small.", "The remaining notes are on the crystal's structure and ground state.", "Another structure of this formula, one from OQMD in space group P2_1/c, lies 50 meV per atom below the crystal."]}, "run_times": {"this_property": ["Our DFT code, r²SCAN single point with electric field gradients (6 atoms, 2,592 k-points): 12 s on 16 vCPUs (AMD EPYC).", "Our DFT code, r²SCAN single point with electric field gradients (6 atoms, 1,176 k-points): 28 s on 4 vCPUs (Intel Xeon).", "Our DFT code, r²SCAN single point (6 atoms, 576 k-points): 26 s on 4 vCPUs (Intel Xeon).", "Together these used 6.8 vCPU-minutes."]}}